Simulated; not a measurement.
{"formula": "CsNa2NpI8", "space_group": "P2/m", "property": "electric field gradients and quadrupole couplings", "method": {"name": "r²SCAN+U (U = 1 eV on Np)", "program": "dft", "known_error": "In our tests on 74 crystals, none a known magnet or with a U, 83 quadrupole couplings lay typically 10% from the measured ones, but small ones can be far off, and in four salts with nearly degenerate d orbitals Fe's Mössbauer splittings were mostly 1.6 to 3 times too large."}, "notes": ["The gradients are for atoms at rest. Vzz is the tensor's principal value of largest size. A coupling is the size of eQVzz/h, for the isotope's tabulated quadrupole moment Q (Stone, IAEA, INDC(NDS)-0833, 2021). A site's number counts its element's sites in the structure's order.", "Spin–orbit coupling is left out, which can move the gradients at and beside Np and I. In our tests it moved some heavy elements' by next to nothing, and Bi's in Bi₂Se₃ by over half.", "The gradients are those of the magnetic state, whose order, uneven filling of the orbitals or slight distortion can give a site a gradient or an asymmetry that the structure's symmetry forbids. Where it makes a site's atoms differ, the largest is given. An NQR line leaves out the hyperfine field of that order, which would split it.", "The remaining notes are on the crystal's structure and ground state.", "The ground state's moments on neptunium are the spins alone, without the orbital moments that spin–orbit coupling brings. The real moments on neptunium, and their order, may be quite different, or they may vanish.", "r²SCAN+U can choose the wrong magnetic order, or give one to a crystal that really has none."], "caution": "Some of these results are doubtful; see the notes after them.", "structure": {"cell": {"a": 6.781, "b": 10.75, "c": 7.692, "beta": 91.57}, "sites": [["Cs", "1a", 0, 0, 0], ["Na", "2l", 0.5, 0.2709, 0.5], ["Np", "1b", 0, 0.5, 0], ["I", "2m", 0.2495, 0, 0.4869], ["I", "2n", 0.2486, 0.5, 0.3308], ["I", "4o", 0.2472, 0.2993, 0.8457]], "relaxed_in": "r²SCAN+U (U = 1 eV on Np)", "starting_structure": "a calculated one from the Alexandria database"}, "values": {"sites": {"Cs": {"Vzz_1e21_V_per_m2": 4.54, "asymmetry": 0.89, "isotope": "133Cs", "quadrupole_coupling_size_MHz": 0.377, "highest_NQR_line_MHz": 0.074}, "Na": {"Vzz_1e21_V_per_m2": 0.35, "asymmetry": 0.17, "isotope": "23Na", "quadrupole_coupling_size_MHz": 0.87, "highest_NQR_line_MHz": 0.437}, "Np": {"Vzz_1e21_V_per_m2": null}, "I1": {"Vzz_1e21_V_per_m2": 69.6, "asymmetry": 0.1, "Vzz_axis": "along a (towards a neighbouring I)", "isotope": "127I", "quadrupole_coupling_size_MHz": 1158, "highest_NQR_line_MHz": 347}, "I2": {"Vzz_1e21_V_per_m2": 20.5, "asymmetry": 0.59, "Vzz_axis": "towards a neighbouring Np", "isotope": "127I", "quadrupole_coupling_size_MHz": 341, "highest_NQR_line_MHz": 96.5}, "I3": {"Vzz_1e21_V_per_m2": 19.8, "asymmetry": 0.34, "Vzz_axis": "towards a neighbouring Np", "isotope": "127I", "quadrupole_coupling_size_MHz": 329, "highest_NQR_line_MHz": 96.7}}}, "ground_state": {"method": "r²SCAN+U", "program": "dft", "energy_above_hull_meV_per_atom": 84, "magnetic_order": "antiferromagnetic"}, "notes_on_the_results": {"notes": ["In 10²¹ V/m², Vzz comes out as +4.29 (asymmetry 0.07) at Np. That isn't given as a value, since the f shell may be partly filled, and this calculation can't be relied on for which of its orbitals are filled.", "By Löwdin's projections, I1's p orbital along the axis of Vzz holds 1.47 electrons, and the two across it 1.92 each on average; I2's p orbital along the axis of Vzz holds 1.67 electrons, and the two across it 1.85 each on average; I3's p orbital along the axis of Vzz holds 1.67 electrons, and the two across it 1.83 each on average. These counts move charge from anions to cations, so they compare only between sites with like neighbours, and to about 0.03 electron. In our tests such counts followed large changes of a gradient, but not always those of about 10%.", "Where the asymmetry is near 1, Vzz's sign and axis say little.", "The remaining notes are on the crystal's structure and ground state.", "The electrons with a U may settle in several states, and this is the lowest that a search found in this cell."]}, "run_times": {"this_property": ["r²SCAN+U single point with electric field gradients (24 atoms, 84 k-points, spin-polarised): 4.3 min on 16 vCPUs (Intel Xeon).", "r²SCAN+U single point (24 atoms, 84 k-points, spin-polarised): 6.5 min on 16 vCPUs (Intel Xeon).", "Together these used 2.9 vCPU-hours."]}}